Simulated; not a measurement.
{"formula": "Mg3ZnGa2", "space_group": "Cmmm", "property": "orbital make-up of the electronic states", "method": {"name": "r²SCAN, with Löwdin's projections of the states", "program": "our DFT code", "known_error": "In our tests on 61 crystals, our DFT code and VASP agreed within 0.05 eV on a centre and 1 point on a share nine times in ten, but another choice of orbitals often changes a share by 10 to 60% of itself, and typically moves a centre by 0.1 eV, or by 0.3 for an early metal's d and 0.7 for a metal's p."}, "notes": ["Our DFT code projects the states on free atoms' orbitals, made orthogonal by Löwdin's method, and our own script averages over energy, so counts and shares are approximate.", "A shell's centre is the mean energy of the middle 80% of its filled states, over all its element's atoms, and its marks are the means around their 10% and 90% points. Its count includes its share of the bonds, so a formally empty shell has one too.", "In our tests against measurement (in arXiv:1505.05245 and arXiv:2007.11150), r²SCAN put the d states of Zn and Cd 1.6 to 3.2 eV too high.", "Energies are from the Fermi level, and states are counted down to −17 eV. A shell may have gaps between its marks, so its centre is a mean and needn't be a level. Weight in a distant band can pull a mark far out, and the centre too.", "Densities of states are of both spins, and are converged to about 5%, except beside narrow peaks and in dips. Those at the Fermi level are averaged over about 0.1 eV, so beside a steep edge they take in its tail."], "caution": "Some of these results are doubtful; see the notes after them.", "values": {"filled_shells": {"Zn 3d": {"electrons_per_atom": 10.0, "centre_eV": -7.62, "lower_mark_eV": -7.7, "upper_mark_eV": -7.5}, "Ga 4s": {"electrons_per_atom": 1.6, "centre_eV": -6.1, "lower_mark_eV": -9.0, "upper_mark_eV": -1.8}, "Ga 4p": {"electrons_per_atom": 3.1, "centre_eV": -2.96, "lower_mark_eV": -6.8, "upper_mark_eV": -0.6}}, "states_at_the_fermi_level_per_eV_per_atom": 0.32, "mean_states_per_eV_per_atom_in_ranges_from_the_fermi_level": {"−1.5 to 0 eV": 0.33, "−0.3 to 0 eV": 0.32, "0 to 0.3 eV": 0.32, "0 to 1.5 eV": 0.32}, "shares_at_the_fermi_level_percent": {"Ga 4p": 50, "Ga 4s": 8, "the rest": 42}, "states_at_the_fermi_level_per_eV_per_atom_of_its_element": {"Zn 3d": 0.008, "Ga 4s": 0.076, "Ga 4p": 0.47}}, "structure": {"cell": {"a": 4.233, "b": 12.728, "c": 4.021}, "sites": [["Mg", "2a", 0, 0, 0], ["Mg", "4i", 0, 0.3338, 0], ["Zn", "2c", 0.5, 0, 0.5], ["Ga", "4j", 0, 0.1652, 0.5]], "relaxed_in": "r²SCAN", "starting_structure": "a calculated one from the Alexandria database"}, "ground_state": {"method": "r²SCAN", "program": "our DFT code", "energy_above_hull_meV_per_atom": 63, "magnetic_order": "none"}, "notes_on_the_results": {"notes": ["Within 1.5 eV of the Fermi level the density of states, per eV and atom and averaged over about 0.1 eV, is highest (0.35) at −0.80 eV. Within 1.5 eV of the Fermi level it is lowest (0.31) at +0.55 eV.", "The rest of the states lies in shells that aren't named, such as most elements' outer s, or in no orbital, as between the atoms. At the Fermi level it is so large that the named shells are a poor description. Most metals' empty p shells aren't projected on, so their neighbours' counts and shares take in part of that weight."]}, "run_times": {"this_property": ["Our DFT code, r²SCAN single point with density of states (6 atoms, 9×9×9 k-mesh, 16×16×16 k-mesh for the density of states): 16 s on 16 vCPUs (AMD EPYC)."]}}